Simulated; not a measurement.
{"formula": "RbNi4As3", "space_group": "P4/mmm", "property": "plasma frequency and Fermi velocity", "method": {"name": "r²SCAN", "program": "The DFT code and BoltzTraP2 26.3.1", "known_error": "In our tests on 28 metals, its plasma frequencies missed the measured ones by 13% in the median and were mostly too high, most of all in the magnets Fe and FeSn, at 1.7 and 2.6 times the measured."}, "notes": ["BoltzTraP2 interpolated the bands from 355 irreducible k-points. The sums over the Fermi surface are at 300 K, without spin–orbit coupling. The plasma frequency is Drude's, unscreened. All electrons are taken to have one mean free path λ, which isn't calculated. Correlations that make electrons heavier are left out."], "values": {"plasma_frequency_eV": 4.05, "rms_fermi_velocity_1e5_m_per_s": 4.42, "resistivity_times_mean_free_path_1e-16_ohm_m2": 13.6, "lowest_plasma_frequency_eV": 0.71, "highest_plasma_frequency_eV": 4.94, "resistivity_times_mean_free_path_along_best_axis_1e-16_ohm_m2": 9.14, "resistivity_times_mean_free_path_along_worst_axis_1e-16_ohm_m2": 454}, "structure": {"cell": {"a": 3.771, "c": 10.156}, "sites": [["Rb", "1a", 0, 0, 0], ["Ni", "4i", 0, 0.5, 0.3611], ["As", "1b", 0, 0, 0.5], ["As", "2h", 0.5, 0.5, 0.2269]], "relaxed_in": "r²SCAN", "starting_structure": "a calculated one from the Alexandria database"}, "ground_state": {"method": "r²SCAN", "program": "dft", "energy_above_hull_meV_per_atom": 32, "magnetic_order": "none"}, "notes_on_the_results": {"notes": ["The plasma frequency is 4.94 eV in the ab plane and 0.71 along c, with a root mean square of 4.05. On their own k-mesh, these sums have 0.58 states per eV and atom at the Fermi level.", "The resistivity times λ is 9.14 × 10⁻¹⁶ Ω m² in the ab plane and 454 along c, with a harmonic mean of 13.6."]}, "run_times": {"this_property": ["r²SCAN single point with band energies, 2 runs (8 atoms, 324 k-points): 26 s (bands at 60 k-points) and 30 s (bands at 147 k-points) on 4 vCPUs (Intel Xeon).", "r²SCAN single point with band energies, 3 runs (8 atoms, 324 k-points): from 6 s to 14 s (both of those: bands at 320 k-points) on 16 vCPUs, summing to 29 s.", "BoltzTraP2, band interpolation and Boltzmann transport, 3 runs (8 atoms, 7 bands): from 4 s (147 irreducible k-points) to 6 s (355 irreducible k-points) on 4 vCPUs (AMD EPYC), summing to 15 s.", "Together these used 12 vCPU-minutes."]}}